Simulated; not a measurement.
{"formula": "TiVPt2", "space_group": "P4/mmm", "property": "magnetic moments under pressure", "method": {"name": "r²SCAN, from cells of slightly less and more volume with the shape and atoms relaxed, at 0 K", "program": "dft", "known_error": "In our tests of r²SCAN on three strongly magnetic metals, the net moment's fall with pressure was within 12% of the measured one in two of them, but three times too small in YFe₂, and in 29 crystals whose d ln m/d ln V was 1 or more, another meta-GGA found no magnetic order in half, and typically differed by a factor of two in the rest."}, "notes": ["The values leave out spin–orbit coupling.", "The remaining notes are on the crystal's structure and ground state.", "r²SCAN can give a metal moments that are too large, or that the real one lacks, and can choose the wrong order."], "structure": {"cell": {"a": 2.757, "c": 7.763}, "sites": [["Ti", "1a", 0, 0, 0], ["V", "1b", 0, 0, 0.5], ["Pt", "2h", 0.5, 0.5, 0.2553]], "relaxed_in": "r²SCAN", "starting_structure": "a calculated one from the Alexandria database"}, "values": {"log_moment_slope_with_log_volume": 3.22, "hydrostatic_bulk_modulus_GPa": 216}, "ground_state": {"method": "r²SCAN", "program": "dft", "energy_above_hull_meV_per_atom": 46, "magnetic_order": "ferrimagnetic"}, "notes_on_the_results": {"notes": ["With 2% less and more volume (steps of 0.02 in ln V), and the shape and atoms relaxed, in the same magnetic order, the pressure changes by +4.56 and −4.10 GPa, which is a bulk modulus of 216 GPa. Each 1% of volume changes a by 0.36% and c by 0.29%.", "The integral of the spin density's size, which is 0.48 μB per atom, changes by −6.40% when squeezed and by +6.49% when stretched, so d ln m/d ln V is 3.22. The net moment changes by −0.006 and +0.005 μB per formula unit."]}, "run_times": {"this_property": ["r²SCAN relaxation in a fixed cell, 7 runs (8 atoms, 810 k-points, spin-polarised): from 36 s (1 step) to 89 s (3 steps) on 4 vCPUs (Intel Xeon), summing to 8.0 min."]}}